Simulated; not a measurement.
{"formula": "BaInCrF6", "space_group": "P3m1", "property": "band gap and magnetic moments under pressure", "method": {"name": "r²SCAN+U (U = 1 eV on Cr), from cells of slightly less and more volume with the shape and atoms relaxed, at 0 K", "program": "dft", "known_error": "In our tests of r²SCAN on nine mostly stiff crystals without moments, the gap's dE/d ln V was on average 1.0 eV from the measured one and its dE/dP 7 meV per GPa, though a soft crystal's error per GPa can be many times that, and those tests say nothing of a magnet's slopes."}, "notes": ["The remaining notes are on the crystal's structure and ground state.", "In our tests on five chlorides and bromides, the gap in r²SCAN with a U was up to 1.5 eV too narrow. We have tested no fluoride, whose gap may be several eV too narrow.", "r²SCAN+U can choose the wrong magnetic order, or give one to a crystal that really has none."], "caution": "Some of these results are doubtful; see the notes after them.", "values": {"gap_slope_with_pressure_meV_per_GPa": null, "gap_slope_with_log_volume_eV": null, "least_direct_gap_slope_with_log_volume_eV": null, "log_moment_slope_with_log_volume": 0.0, "hydrostatic_bulk_modulus_GPa": 46.4}, "structure": {"cell": {"a": 5.759, "c": 4.664}, "sites": [["Ba", "1a", 0, 0, 0], ["In", "1b", "1/3", "2/3", 0.4642], ["Cr", "1c", "2/3", "1/3", 0.6825], ["F", "3d", 0.5083, 0.4917, 0.9132], ["F", "3d", 0.8323, 0.1677, 0.4713]], "relaxed_in": "r²SCAN+U (U = 1 eV on Cr)", "starting_structure": "a calculated one from the Alexandria database"}, "ground_state": {"method": "r²SCAN+U", "program": "dft", "energy_above_hull_meV_per_atom": 44, "band_gap_eV": 3.03, "magnetic_order": "ferromagnetic", "kind_of_order_is_decided_in_this_method": false}, "notes_on_the_results": {"notes": ["With 2% less and more volume (steps of 0.02 in ln V), and the shape and atoms relaxed, in the same magnetic order, the pressure changes by +1.01 and −0.85 GPa, which is a bulk modulus of 46.4 GPa. Each 1% of volume changes a by 0.21% and c by 0.58%.", "The r²SCAN+U gap changes by −16 meV when squeezed and by +4 meV when stretched. Those make no single slope. The squeezed side alone gives a dE/d ln V of 0.78 eV and the stretched side 0.21, and neither counts as a result.", "The least direct gap changes by −15 meV when squeezed and by +3 meV when stretched. Those make no single slope. The squeezed side alone gives a dE/d ln V of 0.76 eV and the stretched side 0.17, and neither counts as a result.", "The integral of the spin density's size, which is 0.35 μB per atom, changes by +0.01% when squeezed and by 0.00% when stretched, so d ln m/d ln V is 0.00. The net moment doesn't change.", "The remaining notes are on the crystal's structure and ground state.", "The magnetic order is undecided, since the lowest states are too close to rank with confidence.", "The gap depends on the order: in r²SCAN+U and on the same k-points, another state, with opposed spins and no net moment, has a gap that is 0.14 eV wider."]}, "run_times": {"this_property": ["r²SCAN+U relaxation in a fixed cell, 7 runs (9 atoms, 384 k-points, spin-polarised): from 7 s (2 steps) to 22 s (5 steps) on 16 vCPUs (AMD EPYC), summing to 1.7 min.", "r²SCAN+U single point with band energies, 3 runs (9 atoms, 384 k-points, spin-polarised): from 8 s (bands at 59 k-points) to 14 s (bands at 52 k-points) on 16 vCPUs (AMD EPYC), summing to 33 s.", "Together these used 36 vCPU-minutes."]}}